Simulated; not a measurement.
{"material": "amorphous SiO₂/largely crystalline HfO₂ with an oxide layer of 75% Nb and 25% Th", "family": "dipole layers between amorphous silica and largely crystalline hafnia", "design": {"dopant": "Nb", "codopant": "Th", "share": 25}, "added_cations_1e14_per_cm2": {"Nb": 5.44, "Th": 1.81}, "method": "Learned potentials made this structure. NEP89 quenched the two films, and PET-MAD relaxed them, and then, with every mass set to 25 u, melted the middle of the stack at 5000 K, held it at 3200 K for 4.5 ps, cooled it to 1400 K in 9 ps and then to 100 K, and relaxed it. r²SCAN at 500 eV (PAW, Γ point, dipole correction) then relaxed it for up to 12 steps, towards 0.12 eV/Å. Atoms tagged 0 stayed where the potentials put them, and those tagged 2 moved as one body. The undoped stacks' and crystalline oxides' values were calculated beforehand in the DFT code, with the same PAW files. A threshold shift is the vacuum step of a blank, which is the same stack with a layer of HfO₂, less this stack's.", "check_against_measurements": "This method missed its check: for six elements, differences between mean shifts were 0.32 V off, where 0.25 was allowed and predicting no change gives 0.44. That supports a large change's direction, and not its size. The other quantities are unchecked. No measured shift was compared for Nb. No measured shift was compared for Th.", "limits": "There is no silicon channel, gate metal or fixed charge, and the layer was put at the interface by hand. The potentials have no explicit long-range electrostatics. PET-MAD's energies favour large dipoles more than r²SCAN's do, so it probably exaggerates differences between layers. The slab's free faces can set its gap. The melt's height is fixed by an assumed volume for each oxide, which the added thickness mostly repeats.", "note": "This is one small glass. Its step scatters from glass to glass by 0.6 to 1.2 V, depending on the layer, so only the mean of many is a prediction. A state's shares are as the DFT code divides it among the atoms, and another division would give other shares.", "zero_of_the_shifts": "The blank only adds HfO₂ to HfO₂, which should shift nothing, yet its vacuum step lies 0.26 ± 0.05 V from that of the stack with no layer, for an unknown cause. So the zero of these shifts is unsure by about that much, and those from the blank were mostly more negative than the measured ones. This layer's mean shift is negative from the blank and positive from the stack with no layer, so the calculation doesn't show which way it moves a threshold.", "threshold_shift_of_all_cells_V": {"mean": -0.131, "standard_error": 0.058, "cells": 126, "mean_from_the_stack_with_no_layer": 0.15}, "r2SCAN": {"vacuum_step_hafnia_less_silica_eV": -1.243, "slab_gap_eV": 3.397, "highest_filled_state_shares": {"Si": 0.0, "O": 0.93, "Hf": 0.04, "Th": 0.02, "Nb": 0.02}, "lowest_empty_state_shares": {"Si": 0.01, "O": 0.32, "Hf": 0.02, "Th": 0.02, "Nb": 0.64}, "threshold_shift_V": -0.674, "largest_force_left_eV_per_angstrom": 0.103, "dopants": {"Nb": {"effective_coordination_number": 4.45, "oxygen_bond_angstrom": 1.909, "share_of_its_oxygens_on_Si": 0.23, "share_of_its_oxygens_on_Hf": 0.54}, "Th": {"effective_coordination_number": 6.64, "oxygen_bond_angstrom": 2.364, "share_of_its_oxygens_on_Si": 0.0, "share_of_its_oxygens_on_Hf": 0.75}}, "Si_O_Si_bridges": 45, "oxygens_on_one_Si": 6, "O_O_bonds": 0}, "structure_from_the_learned_potentials": {"cell_angstrom": [10.5, 10.5, 30.0], "elements": "Si Si O O Si O Si O O O O O Si O O O Si O O O O Si O O Si O O O O O Si O O O O O O Si O O Si O O O Si O O O O O O Si O Si O O O Si O Si Si O Si Si Si Si Si O Si O Si O O O O Hf O Hf O O Hf O O Hf Hf Hf O Hf Hf O Hf O O O O O O O O Hf Hf O O O Hf Hf O Hf O O O O O Hf O O Hf Hf O O O Hf O O O O O Hf O O O Hf Hf O O O O Hf Hf Hf O O O O O O Th O Nb O O Nb O Nb O Th O Nb O O Nb O O O O O O O Nb O O", "tags": "111011001010100101001111001110011000111011100111001000000111101000000110222122221111121121111222212122212212221121122211112111211122212211212121111111111111111111111111111", "positions_angstrom": [[9.72, 7.562, 11.711], [0.503, 4.836, 11.432], [9.423, 7.699, 10.121], [8.092, 8.083, 7.868], [0.197, 2.876, 9.186], [0.41, 8.561, 12.128], [3.524, 4.917, 7.893], [3.116, 3.634, 6.949], [3.939, 1.146, 13.377], [4.098, 6.416, 5.401], [6.122, 2.364, 12.264], [0.769, 2.7, 5.972], [3.328, 4.967, 11.035], [2.774, 8.664, 6.371], [2.64, 6.227, 7.534], [7.555, 1.832, 9.953], [5.498, 5.743, 6.033], [0.272, 4.354, 9.89], [1.29, 6.825, 5.445], [4.812, 10.078, 5.965], [3.742, 8.129, 10.024], [6.272, 2.593, 10.702], [10.026, 5.987, 11.994], [4.38, 10.378, 11.085], [6.309, 0.128, 6.159], [5.06, 5.32, 7.54], [5.933, 8.135, 11.642], [5.894, 6.684, 9.512], [3.404, 4.604, 9.471], [6.863, 2.955, 7.603], [2.055, 2.389, 6.928], [5.233, 2.005, 9.549], [4.403, 6.057, 11.518], [10.346, 6.828, 7.786], [1.585, 2.335, 8.486], [8.13, 5.674, 8.881], [1.886, 9.987, 10.45], [10.314, 2.013, 12.012], [8.913, 2.097, 12.798], [6.619, 6.899, 5.977], [1.379, 9.83, 11.997], [10.276, 1.877, 10.384], [7.84, 9.269, 15.629], [3.594, 10.123, 8.4], [2.75, 7.057, 6.14], [7.371, 5.992, 11.557], [6.36, 4.143, 10.275], [8.453, 8.035, 12.61], [6.418, 1.572, 5.4], [9.166, 7.465, 5.546], [6.819, 8.815, 18.724], [3.431, 10.082, 6.794], [10.021, 4.987, 6.035], [7.791, 7.989, 6.26], [2.642, 0.963, 6.43], [6.151, 4.342, 5.426], [6.517, 0.387, 7.744], [4.96, 7.313, 10.654], [1.918, 5.595, 11.452], [3.402, 9.718, 9.938], [4.183, 10.2, 12.691], [9.66, 3.036, 7.955], [6.973, 5.583, 10.021], [9.029, 7.041, 8.707], [10.364, 6.546, 6.176], [6.956, 3.012, 5.969], [6.589, 1.735, 8.63], [8.534, 3.008, 5.573], [9.867, 3.431, 6.38], [0.527, 3.471, 12.326], [7.026, 7.274, 12.511], [7.341, 9.453, 5.707], [6.0, 7.398, 24.594], [8.392, 9.147, 22.586], [3.192, 0.397, 24.541], [5.603, 3.889, 18.96], [5.671, 2.148, 22.783], [9.809, 0.394, 23.072], [5.999, 0.398, 24.594], [3.143, 9.149, 22.584], [0.395, 7.192, 18.949], [6.651, 5.757, 19.069], [4.29, 4.084, 20.898], [2.903, 2.144, 20.548], [0.236, 3.874, 19.38], [7.144, 9.147, 24.171], [1.534, 5.467, 18.962], [8.088, 2.138, 20.404], [4.558, 7.398, 23.067], [9.11, 9.657, 18.57], [2.777, 9.167, 20.492], [5.304, 3.663, 14.371], [6.862, 2.237, 18.712], [5.671, 5.647, 22.782], [3.142, 2.149, 22.585], [0.75, 0.394, 24.597], [3.142, 5.651, 22.585], [1.758, 7.374, 20.571], [8.44, 3.899, 24.546], [8.104, 5.652, 20.48], [1.895, 5.645, 24.172], [5.999, 3.899, 24.596], [0.42, 9.146, 22.784], [7.669, 4.43, 14.572], [7.145, 5.647, 24.172], [1.895, 2.146, 24.172], [9.574, 7.542, 20.626], [7.144, 2.147, 24.172], [0.75, 3.896, 24.6], [3.19, 3.898, 24.54], [1.296, 9.156, 18.788], [4.273, 7.369, 20.954], [8.392, 2.149, 22.588], [6.092, 5.32, 15.54], [1.709, 3.855, 20.822], [3.192, 7.398, 24.543], [9.808, 7.395, 23.072], [4.559, 3.899, 23.068], [4.197, 0.238, 20.904], [9.511, 3.874, 20.982], [7.019, 3.871, 20.594], [2.907, 5.6, 20.526], [0.42, 5.646, 22.785], [3.991, 8.92, 18.81], [9.678, 7.484, 17.205], [7.0, 7.468, 20.832], [0.419, 2.146, 22.787], [8.178, 9.188, 20.452], [7.016, 0.364, 20.526], [4.423, 2.201, 19.338], [0.752, 7.396, 24.597], [1.896, 9.144, 24.171], [9.808, 3.895, 23.073], [3.588, 0.997, 17.113], [8.441, 7.398, 24.547], [8.441, 0.396, 24.545], [9.566, 0.334, 20.87], [5.518, 7.338, 19.379], [4.559, 0.399, 23.069], [0.23, 0.481, 19.039], [5.67, 9.148, 22.781], [1.696, 0.431, 20.523], [8.392, 5.65, 22.587], [6.15, 4.256, 17.082], [5.323, 9.786, 16.606], [6.394, 6.996, 13.977], [5.537, 0.454, 18.703], [6.548, 7.203, 16.561], [7.371, 2.734, 13.827], [3.576, 3.603, 17.608], [3.955, 8.129, 15.279], [3.799, 2.923, 13.67], [3.484, 3.64, 11.957], [5.701, 8.662, 15.195], [5.41, 9.666, 13.581], [2.758, 9.279, 16.847], [2.715, 9.493, 12.903], [2.764, 5.338, 17.128], [2.489, 2.772, 14.96], [1.052, 0.69, 16.961], [8.123, 8.425, 17.168], [7.144, 1.602, 15.087], [1.578, 2.276, 18.838], [3.967, 5.536, 15.75], [1.29, 4.131, 16.821], [0.698, 0.724, 12.498], [9.558, 2.207, 18.971], [1.978, 7.171, 17.191], [2.226, 2.284, 16.886], [9.531, 5.513, 19.02], [4.075, 5.854, 18.753]]}, "structure_after_r2SCAN": {"cell_angstrom": [10.5, 10.5, 30.0], "elements": "Si Si O O Si O Si O O O O O Si O O O Si O O O O Si O O Si O O O O O Si O O O O O O Si O O Si O O O Si O O O O O O Si O Si O O O Si O Si Si O Si Si Si Si Si O Si O Si O O O O Hf O Hf O O Hf O O Hf Hf Hf O Hf Hf O Hf O O O O O O O O Hf Hf O O O Hf Hf O Hf O O O O O Hf O O Hf Hf O O O Hf O O O O O Hf O O O Hf Hf O O O O Hf Hf Hf O O O O O O Th O Nb O O Nb O Nb O Th O Nb O O Nb O O O O O O O Nb O O", "tags": "111011001010100101001111001110011000111011100111001000000111101000000110222122221111121121111222212122212212221121122211112111211122212211212121111111111111111111111111111", "positions_angstrom": [[9.774, 7.561, 11.692], [0.525, 4.827, 11.43], [9.464, 7.7, 10.105], [8.092, 8.083, 7.868], [0.201, 2.875, 9.183], [0.487, 8.529, 12.119], [3.524, 4.917, 7.893], [3.116, 3.634, 6.949], [3.992, 1.156, 13.387], [4.098, 6.416, 5.401], [6.089, 2.432, 12.278], [0.769, 2.7, 5.972], [3.347, 4.993, 11.027], [2.774, 8.664, 6.371], [2.64, 6.227, 7.534], [7.542, 1.84, 9.962], [5.498, 5.743, 6.033], [0.278, 4.352, 9.887], [1.29, 6.825, 5.445], [4.812, 10.078, 5.965], [3.745, 8.145, 10.031], [6.259, 2.61, 10.699], [10.041, 5.98, 11.984], [4.408, 10.41, 11.055], [6.309, 0.128, 6.159], [5.06, 5.32, 7.54], [5.967, 8.165, 11.597], [5.892, 6.69, 9.497], [3.407, 4.621, 9.467], [6.863, 2.955, 7.603], [2.055, 2.389, 6.928], [5.228, 2.026, 9.537], [4.415, 6.085, 11.518], [10.346, 6.828, 7.786], [1.585, 2.335, 8.486], [8.13, 5.674, 8.881], [1.898, 10.009, 10.441], [10.338, 2.008, 11.995], [8.919, 2.14, 12.739], [6.619, 6.899, 5.977], [1.416, 9.833, 11.991], [10.283, 1.863, 10.37], [8.023, 9.4, 15.514], [3.594, 10.123, 8.4], [2.75, 7.057, 6.14], [7.379, 6.017, 11.551], [6.354, 4.16, 10.276], [8.503, 8.078, 12.553], [6.418, 1.572, 5.4], [9.166, 7.465, 5.546], [6.967, 9.03, 18.679], [3.431, 10.082, 6.794], [10.021, 4.987, 6.035], [7.791, 7.989, 6.26], [2.642, 0.963, 6.43], [6.151, 4.342, 5.426], [6.517, 0.387, 7.744], [4.973, 7.333, 10.644], [1.934, 5.598, 11.45], [3.413, 9.732, 9.938], [4.24, 10.234, 12.667], [9.66, 3.036, 7.955], [6.971, 5.597, 10.02], [9.029, 7.041, 8.707], [10.364, 6.546, 6.176], [6.956, 3.012, 5.969], [6.589, 1.735, 8.63], [8.534, 3.008, 5.573], [9.867, 3.431, 6.38], [0.569, 3.456, 12.305], [7.07, 7.333, 12.473], [7.341, 9.453, 5.707], [6.148, 7.613, 24.536], [8.54, 9.362, 22.528], [3.34, 0.612, 24.483], [5.793, 4.081, 18.951], [5.819, 2.363, 22.724], [9.957, 0.609, 23.014], [6.147, 0.613, 24.536], [3.29, 9.364, 22.526], [0.578, 7.354, 18.864], [6.812, 5.966, 19.034], [4.457, 4.307, 20.835], [3.051, 2.355, 20.487], [0.395, 4.079, 19.369], [7.291, 9.362, 24.113], [1.708, 5.619, 18.875], [8.244, 2.338, 20.361], [4.706, 7.613, 23.009], [9.218, 9.95, 18.472], [2.918, 9.381, 20.434], [5.519, 3.875, 14.281], [7.023, 2.427, 18.687], [5.819, 5.862, 22.724], [3.29, 2.364, 22.526], [0.898, 0.609, 24.539], [3.29, 5.866, 22.527], [1.916, 7.567, 20.477], [8.588, 4.113, 24.488], [8.266, 5.888, 20.428], [2.043, 5.86, 24.114], [6.147, 4.114, 24.537], [0.568, 9.361, 22.726], [7.904, 4.527, 14.598], [7.292, 5.862, 24.114], [2.043, 2.36, 24.114], [9.719, 7.758, 20.556], [7.292, 2.361, 24.114], [0.898, 4.11, 24.542], [3.338, 4.112, 24.482], [1.414, 9.37, 18.722], [4.423, 7.585, 20.892], [8.54, 2.364, 22.529], [6.307, 5.462, 15.508], [1.87, 4.063, 20.798], [3.34, 7.613, 24.485], [9.955, 7.61, 23.014], [4.706, 4.113, 23.01], [4.337, 0.447, 20.834], [9.661, 4.089, 20.941], [7.188, 4.085, 20.56], [3.074, 5.807, 20.455], [0.568, 5.86, 22.727], [4.127, 9.153, 18.745], [9.815, 7.716, 17.18], [7.145, 7.689, 20.784], [0.567, 2.361, 22.729], [8.334, 9.397, 20.393], [7.162, 0.564, 20.491], [4.57, 2.418, 19.278], [0.899, 7.61, 24.539], [2.044, 9.359, 24.113], [9.955, 4.11, 23.015], [3.74, 1.189, 17.074], [8.589, 7.613, 24.488], [8.589, 0.611, 24.486], [9.722, 0.545, 20.808], [5.674, 7.548, 19.313], [4.707, 0.614, 23.011], [0.364, 0.706, 18.965], [5.818, 9.363, 22.723], [1.843, 0.653, 20.441], [8.54, 5.864, 22.529], [6.307, 4.425, 17.065], [5.559, 10.016, 16.525], [6.487, 7.093, 13.96], [5.683, 0.644, 18.674], [6.674, 7.402, 16.546], [7.467, 2.882, 13.819], [3.704, 3.831, 17.574], [4.053, 8.337, 15.304], [4.074, 2.975, 13.572], [3.538, 3.646, 11.908], [5.814, 8.805, 15.184], [5.506, 9.705, 13.506], [2.833, 9.538, 16.804], [2.771, 9.518, 12.875], [2.948, 5.58, 17.03], [2.81, 2.939, 14.894], [1.212, 0.935, 16.902], [8.269, 8.661, 17.105], [7.222, 1.755, 15.075], [1.731, 2.516, 18.775], [4.2, 5.748, 15.713], [1.511, 4.362, 16.611], [0.695, 0.705, 12.501], [9.711, 2.432, 18.931], [2.106, 7.372, 17.164], [2.408, 2.543, 16.836], [9.705, 5.718, 18.976], [4.231, 6.092, 18.688]]}, "run_times": ["melt and quench of 2 cells with the learned potential PET-MAD, 64 runs (171 atoms): 2,318 to 5,538 s each on 4 vCPUs (AMD EPYC, Intel Xeon).", "r²SCAN relaxation, 128 runs (171 atoms): 137 to 704 s each on 16 vCPUs (AMD EPYC, Intel Xeon).", "HSE06 single point, 4 runs (171 atoms): 494 to 1,164 s each on 16 vCPUs (AMD EPYC, Intel Xeon)."]}